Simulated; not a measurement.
{"film": "amorphous InGaZnO₄ of low density (5.53 g/cm³)", "defect": "two H in an oxygen vacancy", "method": "Plane-wave PAW DFT in VASP 6.6.1, with the potentials In_d, Ga_d_GW, Zn, O and H, at 450 eV, in a periodic amorphous cell of about 72 metal atoms, made self-consistent at the one k-point (¼, ¼, ¼). Each run begins with a rough one in PBEsol, which in a charged cell gives a BRMIX warning, as it starts from neutral atoms. Every run is a single point at a structure that r²SCAN relaxed in our DFT code, in a cell that a learned potential had quenched. A defect's structure is a minimum from a search about one site. It needn't be the lowest there, nor its charge the stable one. The cell has one defect for about 100 O, and a uniform background cancels any charge. Its O are matched to the perfect film's by the least movement, which also names any vacant site, and a distance from the defect is from the nearest of that site and its H. r²SCAN and LAK are meta-GGAs, and HSE06 is a screened hybrid. A shift is a core electron's binding energy, as XPS sees it, less its element's mean in the perfect cell. An initial-state shift has no hole, and is that of the depth of r²SCAN's 1s level, for the metals too. A shift with the hole comes from the cost in total energy of taking an electron from one atom's O 1s, In 3d, Ga 2p or Zn 2p shell and out of the cell, while the valence electrons relax, without spin, and the atoms and the other core electrons are held. That cost less the 1s level's depth is set against its mean over eight O, or two atoms of that metal, drawn at random from the perfect cell, and the difference is added to the initial-state shift. A defect's cell is aligned with the perfect one on the levels of the half of the atoms that lie furthest from the defect. The atoms described are any hydroxyl's O, the nearest metal to any H on metal and, where electrons are trapped, the nearby metal or pair of metals whose spheres gain most s electrons in r²SCAN. Beside an H, those must also match the metals that hold the electrons in our DFT code. If that leaves no O or no metal, the most changed one is added, which is that within 4 Å whose 1s level the defect moves most, up or down. In, Ga and Zn count as bonded to O within 2.65, 2.35 and 2.5 Å, and to H within 2.45, 2.2 and 2.25, and H to O within 1.3.", "film's_making": "The film is modelled by 8 cubic, periodic and stoichiometric cells of 168 atoms, with no surface and no hydrogen of their own. A learned potential cooled each from a melt, at 10 K/ps from 1,900 to 700 K, in a swollen box that it then released, which left it less dense, with wider voids. r²SCAN relaxed the cells to zero pressure, though a cube keeps a shear stress of about 1 GPa, and aged them: it put a vacancy (neutral, and +2) or a proton at each O, or a hydride beside each metal atom, relaxed, undid that and relaxed again, and kept any form that was over 0.04 eV lower with no O–O or metal–metal bond. A wider search can still find lower ones. A sputtered or ALD film isn't made so, and its structure may differ.", "known_errors": "An initial-state shift can have the wrong sign beside a defect: in our first 450 or so defects, r²SCAN's hole added 0.4 to 1.0 eV at a hydroxyl, and took 0.3 to 1.0 eV from a metal with trapped electrons, 0.2 ± 0.1 from a hydride's metal and 0.1 ± 0.2 from an O beside a vacancy. Beside a charged defect that was alone, with no free carriers, the shifts would be roughly 0.2 eV higher for each positive charge and lower for each negative one, which can be 100% of them, and that isn't added. The few drawn atoms leave the zero of the shifts with a hole unsure by about 0.04 eV, or 8% of a shift of 0.5 eV. In five defects' cells, a cutoff of 600 eV or four k-points moved r²SCAN's shifts by at most 0.01 eV, or 2% of their mean size. Between gases, such shifts were within about 5% of those of PySCF with all electrons, though each metal had only two or three gases. No larger cell was tried, and no second code has repeated a film.", "lab_check": "Against hydroxyls' measured O 1s shifts in eight crystalline hydroxides and oxyhydroxides, r²SCAN's were 14% (0.16 eV) off on average, mostly too small, which passes our bar of 25%. LAK's and HSE06's were 12% off. In amorphous InGaZnO₄, ZnGa₂O₄ and ZnAl₂O₄, seven separations of O 1s from a metal's line, less the same in that metal's own oxide, were 92% (0.23 eV) off in r²SCAN, which misses that bar, though the sources themselves scatter by 0.1 to 0.3 eV. The shifts of metal–metal bonds in GaSe and InSe had the right sign and were 33% too small, but are too few for a test. No shift at a vacancy or a hydride was checked.", "series": "XPS shifts: pairs of H in oxygen vacancies in amorphous InGaZnO₄ of low density (5.53 g/cm³)", "cell": {"name": "cell 5, site 152", "atoms_with_no_defect": "In24 Ga24 Zn24 O96", "side_Å": 13.09, "film's_density_g/cm³": 5.53}, "charge": "0", "hydrogen_is": "two H on metals", "metals_about_the_vacant_site_in_the_perfect_film": "In2Zn2", "atoms_within_4_Å_of_the_defect_or_described_below,_by_their_numbers_in_this_cell,_xyz_in_Å": "the vacant site: 0.46 -0.49 -0.10; H 167: 0.00 0.00 0.00; H 168: 1.63 -0.61 -1.95; In 1: 2.72 -0.63 -0.67; In 7: -0.51 -0.57 1.64; Zn 54: 0.63 1.73 -0.37; O 107: -0.66 -1.82 -1.89; Zn 60: -0.03 -2.91 -0.44; O 76: 0.88 1.81 -2.29; O 140: 2.21 1.30 0.50; O 142: -2.38 0.42 1.27; O 119: 1.97 -3.00 -0.31; O 126: 4.56 -0.70 -1.77; O 164: -0.98 2.79 -0.21; O 106: -1.20 -2.57 1.23; Ga 26: -2.46 1.72 0.02; O 105: 1.68 -3.21 -3.52; Ga 38: -0.16 -2.70 -3.40; O 84: 1.03 -1.99 2.62; O 115: -2.51 0.90 -1.70; O 154: 0.27 0.57 3.13; O 81: 3.41 -1.01 1.25; Zn 56: -2.47 -1.16 -1.86; O 159: 2.77 -0.08 -5.07; Ga 44: 2.38 2.57 -3.06; O 153: 3.76 2.25 -1.93; In 22: 2.12 -2.04 -5.25; O 78: 0.04 -1.82 -4.98; In 6: -1.05 2.00 -2.88; In 5: 2.19 1.24 2.67; In 9: 2.66 -2.92 1.79; Ga 24: 5.09 -2.26 -2.53", "atoms": [{"line": "O 1s of atom 126", "is": "the most changed O within 4 Å", "neighbours_(and_how_many_O_each_metal_has)": "Ga at 1.82 Å (4 O), In at 2.14 Å (4 O), In at 2.19 Å (6 O)", "from_the_defect_Å": 2.94, "in_the_perfect_film": "Ga at 1.85 Å (4 O), In at 2.10 Å (5 O), In at 2.35 Å (6 O)", "moved_from_there_Å": 0.46, "initial-state_shift_in_r²SCAN_eV": -0.24, "of_which_the_change_from_the_perfect_film_eV": -0.49, "shift_with_the_hole_eV": {"r²SCAN": -0.36, "LAK": -0.33, "HSE06": -0.37}}, {"line": "In 3d of atom 7", "is": "the nearest metal to an H on metal", "neighbours": "O at 2.03, 2.15, 2.15 and 2.31 Å; H at 1.81 Å; nearest metal Zn at 3.16 Å", "from_the_defect_Å": 1.81, "in_the_perfect_film": "O at 2.03, 2.09, 2.15, 2.15 and 2.27 Å; nearest metal Zn at 2.99 Å", "moved_from_there_Å": 0.16, "initial-state_shift_in_r²SCAN_eV": 0.36, "of_which_the_change_from_the_perfect_film_eV": 0.35, "shift_with_the_hole_eV": {"r²SCAN": 0.17, "LAK": 0.18, "HSE06": 0.19}}, {"line": "In 3d of atom 1", "is": "the nearest metal to an H on metal", "neighbours": "O at 2.07, 2.14, 2.32 and 2.52 Å; H at 1.69 Å; nearest metal Zn at 3.17 Å", "from_the_defect_Å": 1.69, "in_the_perfect_film": "O at 2.10, 2.11, 2.15, 2.21 and 2.24 Å; nearest metal Zn at 2.93 Å", "moved_from_there_Å": 0.32, "initial-state_shift_in_r²SCAN_eV": 0.19, "of_which_the_change_from_the_perfect_film_eV": -0.15, "shift_with_the_hole_eV": {"r²SCAN": -0.02, "LAK": 0.02, "HSE06": -0.05}}], "other_atoms_within_4_Å": {"columns": "the atom (and its neighbours), its distance from the defect in Å, its initial-state shift in r²SCAN, and the change in that from the perfect film, in eV", "rows": ["Zn 54 (3 O and 1 H, was 4 O) 1.88 0.56 0.33", "O 107 (GaZn2) 2.49 -0.08 0.26", "Zn 60 (4 O, was 5 O) 2.49 0.06 0.32", "O 76 (InGaZn) 2.55 0.00 -0.12", "O 140 (In2Zn2) 2.58 -0.11 -0.01", "O 142 (InGa2) 2.73 0.30 -0.22", "O 119 (In2GaZn) 2.93 0.40 -0.05", "O 164 (GaZn2) 2.97 0.64 -0.21", "O 106 (In2GaZn) 2.98 0.62 0.22", "Ga 26 (4 O) 3.00 0.37 -0.16", "O 105 (InGa2) 3.04 0.44 -0.02", "Ga 38 (4 O) 3.11 -0.05 0.15", "O 84 (In4) 3.16 -0.32 0.11", "O 115 (In2GaZn) 3.16 0.74 -0.12", "O 154 (In3) 3.19 -0.57 0.04", "O 81 (In3, was In4) 3.29 -0.46 0.00", "Zn 56 (4 O) 3.30 0.06 -0.30", "O 159 (In2Ga) 3.36 -0.05 0.01", "Ga 44 (4 O) 3.44 -0.28 -0.02", "O 153 (InGaZn) 3.57 -0.43 -0.03", "In 22 (5 O) 3.62 0.50 0.08", "O 78 (InGa2) 3.63 0.05 -0.03", "In 6 (5 O) 3.66 0.49 -0.29", "In 5 (5 O, was 6 O) 3.66 -0.30 0.09", "In 9 (6 O) 3.78 -0.31 -0.07", "Ga 24 (4 O) 3.88 0.18 0.05"]}, "initial-state_shifts_in_r²SCAN_of_the_cell's_95_O": {"mean_change_from_the_perfect_film_of_the_16_within_4_Å_eV": -0.04, "greatest_eV": {"here": 0.82, "at_the_same_sites_in_the_perfect_film": 0.98}, "number_over_+0.8_eV": {"here": 2, "at_the_same_sites_in_the_perfect_film": 4}}, "mean_seconds_for_one_hole_on_16_vCPUs,_with_the_last_two_starting_from_r²SCAN's_orbitals": {"the start in PBEsol": 211, "r²SCAN": 357, "LAK": 409, "HSE06": 2227}, "run_times": ["r²SCAN ground state, with core levels and field gradients, in VASP, 2 runs (168 to 169 atoms): 653 to 737 s each on 16 vCPUs (AMD EPYC, Intel Xeon).", "single points with a core hole in r²SCAN, then LAK, then HSE06, in VASP, 3 runs (169 atoms): 2,855 to 3,598 s each on 16 vCPUs (AMD EPYC, Intel Xeon).", "LAK ground state, with core levels and field gradients, in VASP (169 atoms): 795 s on 16 vCPUs (AMD EPYC).", "HSE06 ground state, with core levels and field gradients, in VASP (169 atoms): 4,012 s on 16 vCPUs (AMD EPYC)."]}